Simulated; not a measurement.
{"formula": "Ba2Ir3PdSb4", "space_group": "P-4m2", "property": "surface energy and work function", "of": {"face": "(1 0 0)", "terminations": ["BaIr2Sb2, with BaIrPdSb2 at 2.37 Å beneath it as cut", "BaIrPdSb2, with BaIr2Sb2 at 2.37 Å beneath it as cut"]}, "method": {"name": "r²SCAN on a slab", "program": "dft", "known_error": "In our r²SCAN tests, work functions were 0.2 eV too low on average and up to 0.7 (37 faces of 16 crystals), and five elements' mean surface energies within 21% of measurement; compounds' are untested."}, "notes": ["The surface stress is rough: in our test on one face of a metal, it went from 0.8 to 1.9 N/m with the mesh and the thickness.", "The cut breaks 12.1 Ba–Sb (3.53 to 3.59 Å), 10.1 Ba–Ir (3.52 to 3.63 Å), 6.1 Ir–Sb (2.67 to 2.71 Å), 2.0 Ba–Pd (3.52 Å) and 2.0 Pd–Sb (2.71 Å) bonds per nm², for the two new faces together.", "The slab's two sides differ, so its energy and stress are their means, and any pair of numbers is in the order of the terminations.", "The slab is bare and stoichiometric. A learned potential (PET-OMat) chose its cut and starting positions, from which r²SCAN relaxed it, with its middle held. A reconstruction may have been missed, and no other thickness was tried.", "The values leave out spin–orbit coupling."], "structure": {"cell": {"a": 4.738, "c": 10.439}, "sites": [["Ba", "2g", 0, 0.5, 0.2494], ["Ir", "1a", 0, 0, 0], ["Ir", "2g", 0, 0.5, 0.6174], ["Pd", "1b", 0.5, 0.5, 0], ["Sb", "1c", 0.5, 0.5, 0.5], ["Sb", "1d", 0, 0, 0.5], ["Sb", "2g", 0, 0.5, 0.8734]], "relaxed_in": "r²SCAN", "starting_structure": "a calculated one from the Alexandria database", "slab": {"atoms": 30, "thickness_A": 14.2, "surface_cell": {"a": 4.74, "b": 10.44, "gamma": 90.0}}}, "values": {"mean_surface_energy_J_per_m2": 0.75, "work_function_eV": [3.7, 3.71], "mean_tensile_surface_stress_averaged_over_directions_N_per_m": 1.6, "outer_atoms_move_out_from_slab_middle_A": [{"Ba": 0.1, "Ir": {"least": -0.47, "greatest": -0.1}, "Sb": 0.14}, {"Ba": 0.02, "Ir": -0.12, "Pd": -0.45, "Sb": {"least": 0.0, "greatest": 0.17}}]}, "ground_state": {"method": "r²SCAN", "program": "dft", "energy_above_hull_meV_per_atom": 27, "magnetic_order": "none"}, "run_times": {"this_property": ["The learned potential PET-OMat, first guess at the structure, which DFT may not use (10 atoms): 11 s on 4 vCPUs (AMD EPYC).", "The learned potential PET-OMat, screening and relaxations of candidate slabs, 3 runs (at most 112 atoms): from 73 s (1 face) to 4.5 min (13 faces) on 16 vCPUs, summing to 7.2 min.", "r²SCAN relaxation in a fixed cell, 5 runs (cell with vacuum): from 70 s (20 atoms, 64 k-points, 4 steps) to 6.0 min (60 atoms, 16 k-points, 6 steps) on 16 vCPUs (Intel Xeon), summing to 13 min.", "r²SCAN single point, 10 runs: from 22 s (10 atoms, 1,008 k-points) to 5.3 min (60 atoms, 30 k-points, cell with vacuum) on 16 vCPUs (Intel Xeon), summing to 19 min.", "Together these used 10 vCPU-hours.", "These runs were for 5 cuts of its faces together."]}}